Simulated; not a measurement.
{"formula": "Ti4Fe2Si5", "space_group": "Ibam", "property": "altermagnetism and spin splitting", "method": {"name": "r²SCAN", "program": "dft", "known_error": "Its classing of a given order agreed with a second analysis for all 137 antiferromagnets in our tests, so it is as sure as the calculated order and structure."}, "notes": ["The remaining notes are on the crystal's structure and ground state.", "r²SCAN puts the magnetic metals Cr, Fe and Co too low in energy beside many of their compounds, so one that has been made can seem unstable, most of all where that element is among its competing phases.", "r²SCAN can give a metal moments that are too large, or that the real one lacks, and can choose the wrong order."], "values": {"is_altermagnet": false, "largest_spin_moment_within_a_sphere_μB": 2.35, "best_other_order_less_best_altermagnet_meV_per_magnetic_atom": -350}, "structure": {"cell": {"a": 7.738, "b": 15.907, "c": 4.881}, "sites": [["Ti", "8j", 0.1097, 0.1409, 0], ["Ti", "8j", 0.2451, 0.4366, 0], ["Fe", "8g", 0, 0.3078, 0.25], ["Si", "4a", 0, 0, 0.25], ["Si", "8j", 0.0827, 0.5687, 0], ["Si", "8j", 0.2007, 0.7831, 0]], "relaxed_in": "r²SCAN", "starting_structure": "a calculated one from the Alexandria database"}, "ground_state": {"method": "r²SCAN", "program": "dft", "energy_above_hull_meV_per_atom": 44, "magnetic_order": "antiferromagnetic"}, "notes_on_the_results": {"notes": ["In the calculated order, spins are parallel out to 2.44 Å, and opposed in all of the Fe–Fe pairs at 4.28 Å and in none at 4.88 Å. The real crystal's pattern can be another.", "It isn't an altermagnet, since an inversion takes one spin's atoms to the other's, which makes the two spins' bands the same at every k-point. Of the orders that were searched, the best altermagnet lies 350 meV per Fe higher. That compares the best order of each sort on the structure and k-points of the search's rougher runs, and so leaves out what each gains by relaxing."]}}